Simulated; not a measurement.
{"material": "amorphous Zn₅₇In₂₄Hf₁₄Al₅ oxide", "family": "amorphous oxide semiconductors", "design": {"base": "Zn", "second": "In", "second_percent": 24, "third": "Hf", "third_percent": 14, "fourth": "Al", "fourth_percent": 5}, "nominal_atomic_percent": {"Al": 2.19, "Hf": 6.13, "In": 10.5, "O": 56.24, "Zn": 24.95}, "method": "One cell of this glass, which learned potentials quenched from the melt and DFT then relaxed. One cell's values scatter about the glass's. Springs kept the hot anions from pairing. So fast a quench leaves more disorder than a real glass has, and the composition may really crystallise or unmix. VASP then calculated the cells in r²SCAN+rVV10 at one k-point, without spin. A cell counts as relaxed if no force is over 0.15 eV/Å. A learned potential proposes how the ions follow a strain or a field, and directions in which it slides are pinned. That can leave one cell's modulus a fifth too high. The moduli are Voigt's averages, an upper bound. Neighbours are counted within 1.32 times the cation's usual distance to its three nearest anions, and their means are over the cations. The mean bond length averages each kind of bond's median. The formation energy is from the elements' crystals and molecules, whose runs had their own cutoff and k-meshes, with no correction. The electrons' responses are plain r²SCAN's. ε∞ is from our DFT code, by perturbation theory on a 3×3×3 mesh, with the cells as VASP had relaxed them. The ions' part of κ is VASP's, with Born charges from a finite field at one k-point. The spectrum is VASP's, of independent electrons on a 3×3×3 mesh, with the empty bands raised by HSE06's shift. Tauc's line is fitted where α is 30,000 to 200,000 per cm, and no gap is given where it ends well below the cells' lowest transitions. The index is at 633 nm, from our DFT code's ε∞, with that spectrum's dispersion.", "check_against_measurements": {"summary": "Against measurements on dense films and bulk glasses of oxides and oxynitrides, this method's mean error, and its root-mean-square error in a change, were: density 1% low and 5% (45 cases); Young's modulus 18% low and 21% (29 cases); index 1% high and 3% (34 cases); dielectric constant κ 3% low and 37% (76 cases); Tauc gap 13% low and 23% (31 cases, and 1 with no value). Over amorphous materials of all sorts, they were 1% high and 2% for 50 bond lengths, and 1% high and 13% for 53 coordination numbers. No formation energy or thermal conductivity was compared. Those cases had ε∞ from VASP's finite field at one k-point, so the index and κ with our DFT code's ε∞ haven't been compared with measurements.", "properties": {"density": {"bar": "met", "least_change_taken_as_resolved": "12%"}, "Young's modulus": {"bar": "missed, with an error in a change of 21% (23% among films), against a bar of 11% and 64% for predicting no change", "least_change_taken_as_resolved": "26%"}, "refractive index": {"bar": "missed, with an error in a change of 4.1% among films, against a bar of 3.5% and 19% for predicting no change", "least_change_taken_as_resolved": "7%"}, "dielectric constant κ": {"bar": "missed, with an error in a change of 37% (45% among films), against a bar of 15% and 90% for predicting no change", "least_change_taken_as_resolved": "57%"}, "mean bond length": {"bar": "missed, with an error in a change of 2.7% among films, against a bar of 2% and 22% for predicting no change", "least_change_taken_as_resolved": "4%"}, "mean coordination number": {"bar": "missed, with an error in a change of 13% (15% among films), against a bar of 10% and 69% for predicting no change", "least_change_taken_as_resolved": "17%"}}}, "atoms_in_the_cell": {"Al": 2, "Hf": 6, "In": 10, "O": 54, "Zn": 24}, "density_g_per_cm3": 6.21, "youngs_modulus_gpa": 89.768, "mean_coordination": 4.595, "mean_bond_length_angstrom": 2.018, "formation_energy_ev_per_atom": -2.062, "static_dielectric_constant": 12.982, "refractive_index": 2.053, "bulk_modulus_gpa": 90.75, "shear_modulus_gpa": 33.618, "electronic_dielectric_constant": 4.025, "hse06_gap_between_levels_at_gamma_ev": 2.64, "failures": [], "structure_from_the_learned_potential": {"cubic_cell_side_angstrom": 10.841, "positions_angstrom": {"Al": [[8.638, 10.097, 4.695], [2.162, 9.783, 0.261]], "Hf": [[3.826, 9.938, 8.175], [3.932, 4.939, 0.131], [5.359, 8.554, 0.461], [8.758, 4.868, 6.206], [1.315, 5.883, 5.434], [0.56, 6.591, 1.767]], "In": [[8.685, 2.323, 9.204], [3.347, 10.059, 3.206], [6.501, 5.03, 2.79], [1.651, 3.649, 2.418], [1.161, 4.214, 8.711], [0.768, 7.657, 9.655], [0.681, 0.94, 7.568], [6.952, 5.784, 9.368], [4.913, 4.684, 5.519], [8.768, 8.016, 6.844]], "O": [[8.098, 6.168, 7.678], [3.649, 9.757, 1.19], [9.825, 6.497, 5.369], [8.772, 3.215, 7.32], [8.747, 1.625, 0.464], [1.642, 7.879, 5.778], [4.317, 8.3, 3.908], [7.422, 6.866, 2.541], [3.798, 1.024, 9.171], [2.356, 9.13, 9.489], [7.583, 3.323, 2.628], [6.093, 1.276, 0.908], [7.67, 8.592, 4.806], [10.4, 8.482, 8.254], [10.041, 9.384, 5.578], [10.051, 0.681, 8.903], [6.89, 7.41, 10.59], [5.215, 9.66, 9.69], [1.694, 4.16, 4.417], [10.111, 6.633, 0.052], [4.171, 8.1, 7.442], [9.022, 9.524, 0.403], [1.067, 8.485, 0.846], [5.007, 10.703, 6.731], [3.313, 2.895, 1.388], [10.418, 4.856, 2.064], [10.72, 3.3, 10.055], [4.26, 0.976, 3.718], [2.133, 10.438, 7.056], [9.219, 10.668, 3.11], [3.032, 3.586, 9.634], [2.145, 5.346, 1.214], [4.912, 5.516, 9.221], [4.262, 6.912, 0.962], [4.733, 2.886, 6.419], [10.782, 1.318, 5.606], [8.006, 4.198, 10.217], [1.437, 0.542, 0.288], [4.584, 5.21, 3.56], [0.164, 2.185, 2.42], [7.739, 0.519, 5.514], [6.98, 5.034, 5.208], [1.752, 2.681, 7.365], [0.263, 4.923, 6.886], [1.682, 6.748, 3.485], [6.949, 1.328, 8.705], [10.137, 7.858, 2.789], [5.626, 4.369, 0.908], [1.991, 6.085, 9.18], [6.439, 9.451, 1.86], [7.794, 9.362, 7.997], [9.575, 3.6, 4.818], [1.283, 10.09, 3.302], [3.244, 5.783, 6.232]], "Zn": [[5.652, 0.771, 9.938], [10.386, 9.605, 1.81], [8.74, 7.088, 3.909], [9.724, 4.689, 0.158], [0.64, 3.137, 5.661], [3.707, 2.591, 7.992], [3.609, 6.449, 8.159], [3.558, 6.663, 2.785], [4.744, 1.814, 2.082], [0.52, 8.563, 4.256], [0.748, 9.14, 6.903], [9.434, 3.324, 2.913], [7.806, 0.089, 1.376], [2.758, 1.866, 10.621], [10.657, 1.56, 0.446], [6.897, 0.033, 7.264], [0.123, 0.765, 3.75], [3.653, 7.906, 5.667], [8.844, 1.994, 5.77], [7.147, 2.958, 0.768], [9.078, 9.851, 9.317], [8.437, 7.683, 0.851], [6.289, 8.406, 3.474], [4.828, 1.233, 5.487]]}}, "structure_relaxed_by_dft": {"cubic_cell_side_angstrom": 10.796, "positions_angstrom": {"Al": [[8.556, 10.072, 4.678], [2.165, 9.715, 0.246]], "Hf": [[3.812, 9.893, 8.111], [3.911, 4.907, 0.144], [5.348, 8.515, 0.463], [8.763, 4.849, 6.183], [1.298, 5.871, 5.416], [0.538, 6.563, 1.745]], "In": [[8.66, 2.307, 9.168], [3.319, 10.053, 3.185], [6.482, 4.971, 2.821], [1.633, 3.642, 2.411], [1.181, 4.194, 8.662], [0.75, 7.608, 9.602], [0.709, 0.946, 7.557], [6.932, 5.76, 9.328], [4.899, 4.703, 5.527], [8.683, 8.004, 6.817]], "O": [[8.07, 6.149, 7.636], [3.645, 9.701, 1.184], [9.82, 6.483, 5.344], [8.756, 3.195, 7.292], [8.72, 1.619, 0.462], [1.635, 7.86, 5.753], [4.275, 8.288, 3.883], [7.373, 6.814, 2.538], [3.768, 0.999, 9.118], [2.336, 9.081, 9.42], [7.512, 3.233, 2.646], [6.067, 1.253, 0.911], [7.616, 8.549, 4.814], [10.322, 8.431, 8.216], [9.969, 9.37, 5.551], [10.03, 0.67, 8.884], [6.883, 7.387, 10.545], [5.187, 9.605, 9.642], [1.698, 4.156, 4.404], [10.055, 6.597, 0.026], [4.231, 8.056, 7.399], [9.015, 9.488, 0.424], [1.087, 8.413, 0.835], [4.987, 10.661, 6.674], [3.286, 2.909, 1.366], [10.349, 4.825, 2.049], [10.695, 3.269, 10.002], [4.23, 1.009, 3.695], [2.125, 10.384, 6.989], [9.145, 10.647, 3.103], [3.037, 3.566, 9.58], [2.127, 5.334, 1.204], [4.9, 5.471, 9.195], [4.247, 6.873, 0.944], [4.792, 2.894, 6.4], [10.716, 1.307, 5.611], [7.972, 4.167, 10.163], [1.438, 0.511, 0.292], [4.558, 5.208, 3.567], [0.181, 2.158, 2.405], [7.631, 0.551, 5.464], [6.968, 5.033, 5.167], [1.783, 2.672, 7.31], [0.242, 4.898, 6.871], [1.644, 6.724, 3.471], [6.879, 1.396, 8.67], [10.058, 7.827, 2.757], [5.603, 4.324, 0.938], [1.994, 6.055, 9.156], [6.429, 9.402, 1.868], [7.752, 9.361, 7.988], [9.548, 3.596, 4.774], [1.244, 10.041, 3.255], [3.217, 5.767, 6.224]], "Zn": [[5.622, 0.744, 9.913], [10.376, 9.594, 1.816], [8.694, 7.038, 3.898], [9.686, 4.656, 0.146], [0.651, 3.115, 5.631], [3.743, 2.581, 7.947], [3.605, 6.435, 8.142], [3.527, 6.647, 2.771], [4.749, 1.881, 2.079], [0.488, 8.517, 4.24], [0.714, 9.102, 6.875], [9.376, 3.273, 2.875], [7.778, 0.097, 1.414], [2.744, 1.85, 10.567], [10.626, 1.534, 0.432], [6.852, 0.067, 7.26], [0.111, 0.767, 3.76], [3.637, 7.878, 5.643], [8.79, 1.993, 5.726], [7.116, 2.934, 0.749], [9.061, 9.794, 9.305], [8.406, 7.656, 0.892], [6.241, 8.347, 3.476], [4.926, 1.254, 5.43]]}}, "run_times": ["r²SCAN response to a field in our DFT code, 3 runs (96 atoms): 29 to 50 s each on one H100."]}